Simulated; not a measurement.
{"formula": "Cs3Ca2SnCl9", "space_group": "P-3m1", "property": "refractive index and optical absorption", "method": {"name": "r²SCAN+rVV10 by independent particles, moved to HSE06's gap, without excitons, local fields, phonons or spin–orbit coupling", "program": "dft", "known_error": "In our tests on 54 crystals with direct gaps over 1.2 eV, it missed the refractive index measured below the gap by 3% on average, while Abbe numbers were about a quarter too high, and absorption near the edge was often only half the measured."}, "notes": ["The onsets rest on HSE06's gap, which is too narrow in such halides, and leave out excitons, which lower a real edge and so take back part of that error. In our tests on five, that gap lay from 1.5 eV under the measured edge of absorption to 0.3 above it.", "The remaining notes are on the crystal's structure and ground state.", "The gap of a halide in r²SCAN+rVV10 is typically 25 to 35% too narrow, by our tests.", "With spin–orbit coupling a gap in r²SCAN+rVV10 is usually too narrow, so it needn't be nearer the real one than the gap without."], "caution": "Some of these results are doubtful; see the notes after them.", "values": {"refractive_index_at_long_wavelengths": 1.75, "electronic_permittivity": 3.06, "refractive_index_at_589_nm": 1.79, "refractive_index_at_589_nm_by_polarisation": {"across c": 1.78, "along c": 1.79}, "birefringence_at_long_wavelengths": 0.001, "birefringence_at_589_nm": 0.001, "abbe_number": 28, "onset_of_direct_absorption_at_1_per_μm_eV": 4.88, "onset_above_band_gap_eV": 0.21, "onset_of_direct_absorption_at_10_per_μm_eV": 4.95, "direct_absorption_at_589_nm_per_μm": 0, "efficiency_of_an_ideal_solar_cell_0.5_μm_thick_by_direct_absorption_percent": 0.0}, "structure": {"cell": {"a": 7.674, "c": 9.409}, "sites": [["Cs", "1a", 0, 0, 0], ["Cs", "2d", "1/3", "2/3", 0.3352], ["Ca", "2d", "1/3", "2/3", 0.8395], ["Sn", "1b", 0, 0, 0.5], ["Cl", "3e", 0.5, 0, 0], ["Cl", "6i", 0.1699, 0.8301, 0.6718]], "relaxed_in": "r²SCAN+rVV10", "starting_structure": "a calculated one from the Alexandria database"}, "ground_state": {"method": "r²SCAN+rVV10", "program": "dft", "energy_above_hull_meV_per_atom": 20, "magnetic_order": "none"}, "notes_on_the_results": {"notes": ["Every transition is moved up by 0.58 eV, which makes the least direct gap 4.85 eV, as in HSE06. The band gap in HSE06 is 4.67 eV, and without phonons nothing is absorbed between the two.", "The transition across r²SCAN+rVV10's least direct gap, at A, is allowed: its Kane energy 2|p|²/m is 1.19 eV, as a mean over polarisations (0.00 across c and 3.6 along c).", "The polarisations' onsets lie close together: their spread, from where one reaches 1 per μm to where all do, is 0.06 eV.", "Up to 12 eV, the mean ε₂, smoothed by 0.1 eV, has peaks of 4.5 at 5.2 eV, 2.9 at 6.8 eV, 5.4 at 7.7 eV and 3.4 at 8.5 eV.", "Spin–orbit coupling, which is left out, narrows the least direct gap by 0.15 eV, and may move the onsets by as much."]}, "run_times": {"this_property": ["HSE06 single point with band energies (15 atoms, 18 k-points, bands at 2 k-points): 23 s on 16 vCPUs (Intel Xeon).", "r²SCAN+rVV10 single point with independent-particle optics (15 atoms, 36 k-points, 156 bands, k·p interpolation between the k-points): 80 s on 4 vCPUs (Intel Xeon).", "r²SCAN+rVV10 single point with independent-particle optics (15 atoms, 36 k-points, 1 k-point for the optics, 50 empty bands): 48 s on 4 vCPUs (Intel Xeon).", "Together these used 15 vCPU-minutes."]}}